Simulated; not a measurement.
{"property": "adsorption energy", "adsorbate": "Ru(C6H6)(chd)", "adsorbate_name": "(benzene)(1,3-cyclohexadiene)ruthenium", "adsorbate_formula": "C12H14Ru", "surface": "bare α-MoO₃(010)", "series": ["Adsorption of compounds of Ru on bare α-MoO₃(010), changing the ligands", "Adsorption of Ru(C6H6)(chd) on bare oxides, changing the oxide"], "definition": "The energy of the slab with one adsorbate, less those of the relaxed clean slab and the free adsorbate, so that a negative one means binding. It has no zero-point, thermal or spin–orbit term.", "method": "Plane-wave PAW DFT, with a dipole correction and Gaussian smearing of 0.01 eV, extrapolated to none. r²SCAN+rVV10 relaxed the slabs at a cutoff of 570 eV with a shifted 2×2 mesh. rev-vdW-DF2, RPBE-D3 and HSE06-D3 are self-consistent single points on those structures, at 510 eV. D3 is the dftd3 library's, with zero damping for RPBE and Becke–Johnson damping for HSE06. The free adsorbate is in a box, at Γ, relaxed from a conformer that the learned potential OrbMol chose. The DFT code's cutoffs are the middle of a smooth edge, and its single points have its search for lower electronic states. Its runs with the adsorbate are spin-polarised, with a free moment. This state may have a partly filled band, so it and the clean slab also had single points with a shifted 4×4 mesh. Those move its energy in r²SCAN+rVV10 only by 0.01 eV (1% of the first value), and the first mesh's values are kept.", "slab": "The slab was cut from the bulk crystal, with one double layer of octahedra, of which the lower Mo and two in three of their O are held. Its cell has 54 O and 18 Mo, and one adsorbate on one side, which is 0.77 per nm².", "search": "The learned potential PET-MAD with D3 and another learned potential proposed poses from 240 starts and 48 further moves. DFT took a few steps in 14 trials, and went on to relax 4. The search was for the whole molecule, and didn't look for its reactions, whose products may lie much lower. A further search with PET-MAD, from 80 more starts, let the molecule's ligands slip on its metal, and DFT's trials include its best whole poses. Starts were put in contact, so a barrier may lie between the gas and a structure here.", "known_errors": "Against 25 measured energies of small molecules on bare MgO, TiO₂ and ZnO, r²SCAN+rVV10 passed our check. It missed them by 0.12 eV on average (20% of their mean), always binding too strongly, and changes between like cases by 0.08 eV (23%). The other methods' errors in the energies were 9% in rev-vdW-DF2, 17% in RPBE-D3, 24% in HSE06-D3 and 19% in ωB97M-V. None of those adsorbates had Ru, so this case counts as unchecked. In 76 adsorptions of molecules on silicon and, less often, its oxide and nitride, mostly weak ones, the mean differences from our values corrected to CCSD(T) were 8% (0.05 eV) for r²SCAN+rVV10, 10% for rev-vdW-DF2, 12% for ωB97M-V, 15% for RPBE-D3 and 17% for HSE06-D3. In 70 random cases, two searches that were at least as thorough as this one differed by over 0.05 eV in five (by up to 1.2 eV, or about 50%), and in a sixth only one of them found a minimum with the molecule whole. So a lower structure is missed in a few per cent or more. In 25 cases, 1.3 to 2 times the area moved the energy by 0.02 eV on average (1%), and 0.19 at most. In 27 cases on nine crystalline faces, a slab half as thick again moved it by 0.01 eV on average (1%) and 0.08 at most, but on rutile TiO₂(110) the thickness moved it by up to 0.3 eV (12%).", "notes": ["The face's indices are those of the setting Pbnm. The slab is one sheet, which is too thin for a step that removes Mo."], "doubts": ["Some of these results are doubtful; see the notes after them."], "adsorption_energy_eV": {"r²SCAN+rVV10": -1.35, "rev-vdW-DF2": -1.13, "RPBE-D3": -1.07, "HSE06-D3": -1.13}, "agreement": "The 4 functionals agree on the sign. They span 0.28 eV, or 21% of r²SCAN+rVV10's value.", "log10_of_the_desorption_rate_per_s": {"about": "Only an estimate, which takes the binding energy for the barrier. Its prefactor of 1e16 per second is assumed, and could be off by two or three powers of ten. Each 0.1 eV of error in the energy is about another, and r²SCAN+rVV10 mostly binds too strongly, so the true rate is probably higher, and may lie outside the range. A reaction may come first.", "150 °C": {"r²SCAN+rVV10": 0, "range_over_the_functionals": [0, 3]}, "300 °C": {"r²SCAN+rVV10": 4, "range_over_the_functionals": [4, 7]}}, "in_r²SCAN+rVV10": {"geometry": {"about": "A bond here is a distance within 0.4 Å of the sum of two covalent radii, or 0.3 Å with H.", "binding": "No atom of it is within bonding distance of the surface, and it has no ordinary hydrogen bond.", "pair_that_comes_nearest_to_a_bond_ang": {"adsorbate H to surface Mo": 3.25}, "height_of_its_lowest_C_over_the_outermost_O_ang": 1.63, "its_most_changed_bonds_free_and_adsorbed_ang": {"Ru–C": [[2.211, 2.269], [2.211, 2.267], [2.129, 2.169], [2.214, 2.252]], "C–C": [[1.433, 1.408], [1.433, 1.413], [1.42, 1.409], [1.534, 1.544]]}, "largest_move_in_the_slab_but_for_H_ang": {"O": 0.09}, "shortest_distance_to_its_periodic_images_ang": 5.66}, "parts_of_the_energy_eV": {"straining_the_slab": 0.26, "straining_the_adsorbate": 0.54, "between_its_periodic_images_without_the_slab": -0.01, "joining_the_two_in_those_shapes": -2.14}, "rVV10's_term_within_the_whole_eV": -0.5, "bader_charges_e": {"net_on_the_adsorbate's_atoms": 0.96}, "dipole_of_the_free_adsorbate_debye": 1.5, "shift_of_the_vacuum_level_on_adsorption_eV": -3.01, "moments_muB": {"free_adsorbate": 0.0, "clean_slab": 0.0, "slab_with_the_adsorbate": 0.0, "of_which_on_the_adsorbate_by_hirshfeld": 1.0, "largest_on_an_atom_of_the_slab": {"Mo": -0.17}}, "other_relaxed_structures": [{"binding": "Its Ru is bonded to 1 O of the surface.", "closest_bonds": ["adsorbate Ru (which had bonds to 10 C) to surface O (which had bonds to 1 Mo), 2.06 Å"], "energy_from_the_same_zero_eV": -1.07}], "structure": {"about": "In Å, from the slab's nearest atom, with z along the outward normal.", "cell_ang": [[11.036, 0.0, 0.0], [0.0, 11.71, 0.0], [0.0, 0.0, 27.0]], "adsorbate": ["Ru -0.16 -1.97 3.14", "C 1.61 -3.22 2.47", "C 1.56 -3.24 3.88", "C 1.54 -2.02 4.60", "C 1.60 -0.78 3.90", "C 1.66 -0.77 2.49", "C 1.64 -1.99 1.78", "H 1.58 -4.15 1.91", "H 1.50 -4.18 4.41", "H 1.46 -2.03 5.68", "H 1.56 0.15 4.45", "H 1.67 0.16 1.95", "H 1.64 -1.98 0.70", "C -2.69 -0.63 3.59", "C -2.82 -1.95 4.38", "C -1.94 -3.04 3.80", "C -1.79 -3.18 2.40", "C -1.74 -1.97 1.65", "C -1.81 -0.76 2.37", "H -3.67 -0.29 3.24", "H -2.30 0.17 4.23", "H -2.57 -1.79 5.43", "H -3.85 -2.31 4.36", "H -1.83 -3.93 4.41", "H -1.58 -4.12 1.92", "H -1.47 -1.99 0.61", "H -1.58 0.15 1.83"], "nearest_atoms_of_the_slab": ["O 0.00 0.00 0.00", "O -0.02 -4.03 0.00", "O 3.59 -0.09 0.03", "O 3.58 -3.98 0.04", "O -0.06 -2.05 -1.80", "O -3.72 -0.05 0.03", "O -3.70 -3.95 0.02", "O 3.63 -2.08 -1.84", "Mo -0.04 -3.82 -1.68", "O -3.70 -2.05 -1.85", "O -1.88 -0.16 -2.20", "Mo -0.04 0.12 -1.68", "O 1.78 -0.15 -2.21", "O -1.88 -4.06 -2.21", "O 1.78 -4.05 -2.21", "Mo 3.63 -3.86 -1.63", "Mo -3.72 -3.80 -1.65", "Mo 3.63 0.04 -1.64", "Mo -3.72 0.10 -1.65"]}}, "orbital_levels_from_the_vacuum_eV": {"about": "A thin slab's edges differ from a thick crystal's, and may be those of either face. An empty level within 1.2 eV of the vacuum is left out.", "r²SCAN+rVV10": {"clean_slab_over_the_whole_zone": {"highest_filled": -8.9, "lowest_empty": -6.58}, "free_adsorbate": {"highest_filled": -4.54}, "clean_slab_on_the_mesh": {"highest_filled": -9.01, "lowest_empty": -6.4}, "with_the_adsorbate_on_the_mesh": {"highest_filled": -3.75, "lowest_empty": -3.6, "shares_of_those_on_the_adsorbate": [0.0, 0.99]}}, "HSE06": {"clean_slab_over_the_whole_zone": {"highest_filled": -9.62, "lowest_empty": -6.35}, "free_adsorbate": {"highest_filled": -5.0}, "clean_slab_on_the_mesh": {"highest_filled": -9.74, "lowest_empty": -6.15}, "with_the_adsorbate_on_the_mesh": {"highest_filled": -3.84, "lowest_empty": -3.23, "shares_of_those_on_the_adsorbate": [0.0, 0.0]}}}, "notes_on_the_results": {"doubts": ["In r²SCAN+rVV10, the DFT code gave the warning unconfirmed_state for the slab with the adsorbate.", "In HSE06, the DFT code gave the warning gap_may_close for the slab with the adsorbate.", "With the adsorbate the slab has little or no gap in r²SCAN+rVV10, so the energy may depend more than usual on the cell, the mesh and the functional."]}, "runs_below": "They are those on the slab with its adsorbate, and any that ran out of memory. The references' had like inputs, and are left out with their warnings. The first steps were stopped after six on purpose, which the DFT code can call a failure.", "run_times": ["relaxations with a learned potential, and not DFT (99 atoms): 34 s on one shared H100.", "search for poses with the learned potential PET-MAD-S 1.6.0 and D3, 2 runs (99 atoms): 1,487 to 1,958 s each on 16 vCPUs (AMD EPYC).", "r²SCAN+rVV10 first steps from several poses in the DFT code, 4 runs (99 atoms): 643 to 3,943 s each on 8 vCPUs (AMD EPYC, Intel Xeon).", "r²SCAN+rVV10 relaxation, 6 runs (99 atoms): 428 to 2,357 s each on 8 vCPUs (AMD EPYC, Intel Xeon).", "r²SCAN+rVV10 single point, 4 runs (99 atoms): 681 to 5,035 s each on 8 vCPUs (AMD EPYC, Intel Xeon).", "run in the DFT code that needed more memory: 2,131 s on 8 vCPUs (AMD EPYC).", "r²SCAN+rVV10 single point (99 atoms): 673 s on 16 vCPUs (AMD EPYC).", "rev-vdW-DF2 and RPBE single points (99 atoms): 918 s on 8 vCPUs (Intel Xeon).", "run in the DFT code that needed more memory: 771 s on 16 vCPUs (AMD EPYC).", "HSE06 single point (99 atoms): 821 s on 32 vCPUs (AMD EPYC).", "r²SCAN+rVV10 single point (99 atoms): 905 s on 32 vCPUs (Intel Xeon)."]}